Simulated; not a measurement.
{"formula": "CuScS2", "space_group": "P3m1", "property": "surface energy and band edges", "of": {"face": "(1 0 -1 3)", "terminations": ["Cu, with S at 0.15 Å beneath it as cut", "S, with Sc at 0.58 Å beneath it as cut"]}, "method": {"name": "r²SCAN on a slab", "program": "dft"}, "notes": ["The slab's two sides differ, so its energy and stress are their means, and any pair of numbers is in the order of the terminations.", "The slab is bare and stoichiometric. A learned potential (PET-OMat) chose its cut.", "The remaining notes are on the crystal's structure and ground state.", "r²SCAN puts Cu's and Ag's filled d levels too high, so such a compound's gap is typically 0.6 to 1.1 eV too narrow, and can close."], "caution": "Some of these results are doubtful; see the notes after them.", "values": {"mean_surface_energy_J_per_m2": null, "ionisation_energy_eV": null, "electron_affinity_eV": null}, "structure": {"cell": {"a": 3.735, "c": 5.997}, "sites": [["Cu", "1a", 0, 0, 0], ["Sc", "1b", "1/3", "2/3", 0.3989], ["S", "1a", 0, 0, 0.6232], ["S", "1c", "2/3", "1/3", 0.1401]], "relaxed_in": "r²SCAN", "starting_structure": "a measured one from the Crystallography Open Database", "slab": {"atoms": 40, "thickness_A": 17.0, "surface_cell": {"a": 3.73, "b": 11.56, "gamma": 80.7}}}, "ground_state": {"method": "r²SCAN", "program": "dft", "energy_above_hull_meV_per_atom": 0, "magnetic_order": "none"}, "notes_on_the_results": {"notes": ["As cut, the slab seems to have an electric field inside, from a polar cut or from charge that passes between its sides, and it wasn't relaxed. Another termination of this face needn't have one. Such a field tilts a slab's levels, and makes its energy depend on its thickness. So its figures are unreliable, and none is given as a value.", "The cut breaks 7.0 Cu–S (2.26 to 2.31 Å) and 4.7 Sc–S (2.54 to 2.66 Å) bonds per nm², besides 4.7 Cu–Sc (3.22 Å) contacts, for the two new faces together."], "on_the_method": {"known_error": "None applies, since it gives no value."}}, "run_times": {"this_property": ["The learned potential PET-OMat, first guess at the structure, which DFT may not use (4 atoms): 6 s on 4 vCPUs (Intel Xeon).", "The learned potential PET-OMat, screening and relaxations of candidate slabs, 5 runs (at most 128 atoms): from 20 s (1 face) to 1.7 min (12 faces) on 16 vCPUs, summing to 4.5 min.", "r²SCAN single point, 14 runs: from 6 s (4 atoms, 180 k-points) to 78 s (4 atoms, 3,150 k-points) on 4 vCPUs, summing to 6.7 min.", "r²SCAN single point, 15 runs: from 18 s (16 atoms, 225 k-points, cell with vacuum) to 3.5 min (80 atoms, 45 k-points, cell with vacuum) on 16 vCPUs (AMD EPYC), summing to 16 min.", "r²SCAN relaxation in a fixed cell (28 atoms, 10 k-points, cell with vacuum, 4 steps): 74 s on 4 vCPUs (Intel Xeon Platinum 8488C).", "r²SCAN relaxation in a fixed cell, 3 runs (cell with vacuum): from 31 s (40 atoms, 10 k-points, 5 steps) to 1.8 min (80 atoms, 6 k-points, 7 steps) on 16 vCPUs (AMD EPYC), summing to 3.4 min.", "r²SCAN single point with band energies, 2 runs (cell with vacuum): 71 s (40 atoms, 18 k-points, bands at 26 k-points) and 3.1 min (80 atoms, 16 k-points, bands at 15 k-points) on 16 vCPUs (AMD EPYC).", "r²SCAN single point with band energies, 2 runs (4 atoms, bands at 1 k-point): 4 s (144 k-points) and 5 s (243 k-points) on 4 vCPUs (AMD EPYC).", "HSE06 single point with band energies (4 atoms, 243 k-points, bands at 2 k-points): 21 s on 16 vCPUs (Intel Xeon).", "HSE06 single point, 2 runs (cell with vacuum): 8.3 min (28 atoms, 8 k-points) and 77 min (56 atoms, 5 k-points) on 16 vCPUs (AMD EPYC).", "Together these used 31 vCPU-hours.", "These runs were for 6 cuts of its faces together."]}}